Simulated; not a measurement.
{"formula": "BiGaTeO6", "space_group": "P312", "property": "dielectric response", "method": {"name": "r²SCAN perturbation theory, at 0 K", "program": "dft", "known_error": "In our tests of r²SCAN on salts of Pb or Bi, without spin–orbit coupling, the static permittivity was typically 17% from the measured one and up to 68% (12 crystals), and no electronic permittivity under 10 was compared with a measurement."}, "notes": ["The indices and the reflectance, at normal incidence, hold well below the gap and above the vibrations, and the polarisability is by Clausius and Mossotti's relation. A single permittivity is a mean over directions, and the single index and the reflectance follow from the mean electronic permittivity. The principal indices are listed lowest first, and the birefringence is their spread.", "Tensors have x along a and y in the plane of a and b, and a Born tensor is that of the atom at its site's listed position, with a row for each direction of the field.", "The listed frequencies are harmonic, at Γ and transverse, with each degenerate set given once. Stability away from Γ wasn't calculated.", "The static permittivity is for a cell that keeps its shape, so it leaves out any part from a piezoelectric strain.", "The remaining notes are on the crystal's structure and ground state.", "With spin–orbit coupling a gap in r²SCAN is usually too narrow, so it needn't be nearer the real one than the gap without."], "caution": "Some of these results are doubtful; see the notes after them.", "values": {"static_permittivity": 24.2, "electronic_permittivity": 4.66, "ionic_permittivity": 19.5, "refractive_index": 2.16, "principal_refractive_indices": [2.154, 2.154, 2.168], "birefringence": 0.014, "reflectance_below_the_gap": 0.135, "electronic_polarisability_Å3_per_formula_unit": 15.2, "static_permittivity_tensor": [[21.6, 0, 0], [0, 21.6, 0], [0, 0, 29.3]], "electronic_permittivity_tensor": [[4.64, 0, 0], [0, 4.64, 0], [0, 0, 4.7]], "born_charges_e": [{"site": "Bi", "mean": 5.13, "tensor": [[4.78, 0, 0], [0, 4.78, 0], [0, 0, 5.82]]}, {"site": "Ga", "mean": 3.33, "tensor": [[3.64, 0, 0], [0, 3.64, 0], [0, 0, 2.73]]}, {"site": "Te", "mean": 5.38, "tensor": [[5.46, 0, 0], [0, 5.46, 0], [0, 0, 5.23]]}, {"site": "O", "mean": -2.31, "tensor": [[-2.5, -0.37, -1.27], [-0.14, -2.12, -0.12], [-1.13, -0.25, -2.3]]}], "infrared_active_frequencies_cm-1": [102, 105, 153, 229, 240, 291, 311, 384, 439, 499, 541, 601, 675], "permittivity_that_each_adds": [6.77, 6.04, 0.01, 0.0, 0.78, 1.21, 0.2, 1.83, 1.09, 1.16, 0.02, 0.27, 0.13], "other_optical_frequencies_cm-1": [346, 601, 705], "highest_polar_longitudinal_frequency_cm-1": 724}, "structure": {"cell": {"a": 5.163, "c": 5.01}, "sites": [["Bi", "1a", 0, 0, 0], ["Ga", "1d", "1/3", "2/3", 0.5], ["Te", "1f", "2/3", "1/3", 0.5], ["O", "6l", 0.3741, 0.0073, 0.2854]], "relaxed_in": "r²SCAN", "starting_structure": "a calculated one from the Open Quantum Materials Database"}, "ground_state": {"method": "r²SCAN", "program": "dft", "energy_above_hull_meV_per_atom": 0, "magnetic_order": "none"}, "notes_on_the_results": {"notes": ["The k-mesh may be coarse for the vibrations. It wasn't refined further, since a small error in their forces would change the static permittivity by under 4%.", "Of the 19.5 that the ions add to the mean permittivity, 6.77 comes from the vibration at 102 cm⁻¹ (kinetic energy 58% Bi, 16% Te, 16% O and 10% Ga), 6.04 from that at 105 cm⁻¹ (55% Bi, 28% O and 13% Te) and 1.83 from that at 384 cm⁻¹ (80% O and 20% Te). The polar vibrations' mean frequency, weighted by what each adds and taken over inverse squares, is 125 cm⁻¹.", "The lowest optical vibration's kinetic energy is 58% Bi, 16% Te, 16% O and 10% Ga, and the highest one's 100% O.", "The remaining notes are on the crystal's structure and ground state.", "Without spin–orbit coupling, a wide gap in r²SCAN of an oxide of Bi is typically within about 10% of the measured edge of absorption."]}, "run_times": {"this_property": ["r²SCAN DFPT Γ-point phonons, permittivity and Born charges with their ground state (9 atoms, 96 k-points, 96-point k-mesh for the density and further k-points of its own for the field's response): 17 s on 16 vCPUs (AMD EPYC)."]}}